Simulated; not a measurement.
{"formula": "TmAl3C3", "space_group": "P6_3/mmc", "property": "large polarons", "method": {"name": "r²SCAN, by Fröhlich's model and Feynman's solution of it, from the band masses, the Born charges and the vibrations at Γ", "program": "our DFT code", "known_error": "In our tests on six simple semiconductors and halides, the electrons' coupling lay within 20% of the value that follows from measurements in five (listed by Devreese, arXiv:cond-mat/0004497) and was half of it in CuCl (whose measured phonon we took from memory), and holes, edges of d or f bands and compounds of Pb, Bi or Po weren't tested; none of those tests used our PAW files with 4f in the core."}, "notes": ["With 4f held in the core, the band edges are those of the other electrons, and the real crystal may have a 4f level between them.", "Masses are in electron masses, at the polar phonons' energy from each band edge, and α is the Fröhlich coupling. The model leaves out short-range forces, which can trap a carrier whatever its α.", "The remaining notes are on the crystal's structure and ground state.", "Tm is calculated as trivalent, with its 4f electrons held in the core, so their moment and levels are left out. Its PAW file is pslibrary's, regenerated with an added f projector that was set by agreement with VASP.", "Tm's empty 4f level may really lie below the conduction band, and narrow the gap."], "caution": "Some of these results are doubtful; see the notes after them.", "structure": {"cell": {"a": 3.398, "c": 17.126}, "sites": [["Tm", "2a", 0, 0, 0], ["Al", "2c", "1/3", "2/3", 0.25], ["Al", "4f", "1/3", "2/3", 0.6329], ["C", "2d", "1/3", "2/3", 0.75], ["C", "4f", "1/3", "2/3", 0.0913]], "relaxed_in": "r²SCAN", "starting_structure": "a calculated one from the Materials Project"}, "values": {"electron_frohlich_coupling": 1.0, "electron_polaron_binding_meV": 47, "electron_polaron_mass_m_e": 0.39, "hole_frohlich_coupling": 1.11, "hole_polaron_binding_meV": 50, "hole_polaron_mass_m_e": 0.46, "mean_longitudinal_polar_phonon_meV": 46}, "ground_state": {"method": "r²SCAN", "program": "our DFT code", "energy_above_hull_meV_per_atom": 0, "magnetic_order_without_4f_moments": "none"}, "notes_on_the_results": {"notes": ["ε∞ is 9.73 and ε₀ is too large to be sure of, and 1/ε∞ − 1/ε₀, as a mean over directions, is 0.0901. The longitudinal polar modes that screen most lie between 16 and 103 meV. One mean stands for them only roughly.", "Electrons, at M: the conductivity mass is 0.31, and α uses ⟨√m⟩² = 0.37. Summed over the polar modes, α is 1.00, and with a mean phonon of 47 meV the length √(ħ/2mω) is 14.9 Å. The polaron is bound by 47.4 meV, and its mass is 0.39. With the band's anisotropy, the coupling is taken to add to the polaron's mass as α = 1.22 would in a round band. By direction and band, the masses run from about 0.15 to 0.75 or more, so one mass stands for them only roughly.", "Holes, at Γ: the conductivity mass is 0.34, and α uses ⟨√m⟩² = 0.45. Summed over the polar modes, α is 1.11, and with a mean phonon of 45 meV the length √(ħ/2mω) is 13.7 Å. The polaron is bound by 50.3 meV, and its mass is 0.46. With the band's anisotropy, the coupling is taken to add to the polaron's mass as α = 1.61 would in a round band. By direction and band, the masses run from about 0.14 to 1.0 or more, so one mass stands for them only roughly.", "With so narrow a calculated gap, ε∞ and a light band's mass can be far off, and the polarons' values with them.", "The remaining notes are on the crystal's structure and ground state.", "In r²SCAN, a gap as narrow as this crystal's is often half the real one, or less."]}, "run_times": {"this_property": ["Our DFT code, r²SCAN DFPT Γ-point phonons, permittivity and Born charges with their ground state (14 atoms, 162 k-points, 1,024-point k-mesh for the field's response in a reduced basis, 1,296-point k-mesh for the sum of the electric susceptibility): 2.5 min on 16 vCPUs (AMD EPYC).", "Our DFT code, r²SCAN DFPT Γ-point phonons with their ground state (14 atoms, 675 k-points): 2.9 min on 16 vCPUs (AMD EPYC).", "Our DFT code, r²SCAN single point with band energies, 2 runs (14 atoms, 162 k-points): 12 s (bands at 42 k-points) and 13 s (bands at 49 k-points) on 4 vCPUs (AMD EPYC).", "Together these used 88 vCPU-minutes."]}}